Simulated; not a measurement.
{"formula": "Rb2Tb2NpS6", "space_group": "C2/m", "property": "refractive index and optical absorption", "method": {"name": "r²SCAN+rVV10 by independent particles, moved to HSE06's gap, without excitons, local fields, phonons or spin–orbit coupling", "program": "our DFT code", "known_error": "We have no test on magnets or with 4f electrons held in the core, and in our tests on 54 other crystals with direct gaps over 1.2 eV, it missed the refractive index measured below the gap by 3% on average."}, "notes": ["Spin–orbit coupling, which is left out, splits a partly filled f shell, and may change the gap and this spectrum markedly.", "The onsets share the error of HSE06's gap. We have no test on such magnets, and in our tests on four magnetic dioxides of actinides HSE06 missed the measured gap by 0.3 eV on average.", "The remaining notes are on the crystal's structure and ground state.", "Tb is calculated as trivalent, with its 4f electrons held in the core, so their moment and levels are left out. Its PAW file is pslibrary's, regenerated with an added f projector that was set by agreement with VASP.", "A partly filled 5f shell has several states in r²SCAN, and a calculation can end in one that is up to 0.1 eV per atom above the lowest, with another gap and another ranking of the magnetic orders.", "The ground state's moments on neptunium are the spins alone, without the orbital moments that spin–orbit coupling brings. The real moments on neptunium, and their order, may be quite different, or they may vanish.", "r²SCAN puts the filled 5f levels of neptunium too high and the empty ones too low, so the real gap may be much wider than r²SCAN's.", "With spin–orbit coupling a gap in r²SCAN+rVV10 is usually too narrow, so it needn't be nearer the real one than the gap without.", "The ground state's values with spin–orbit coupling are our DFT code's without it, plus the changes that VASP finds in r²SCAN, since our DFT code can't add it with our PAW files that hold 4f electrons in the core.", "r²SCAN+rVV10 can choose the wrong magnetic order, or give one to a crystal that really has none."], "caution": "The crystal's structure or ground state is in some doubt; see the notes after the results.", "structure": {"cell": {"a": 6.957, "b": 12.032, "c": 8.091, "beta": 106.9}, "sites": [["Rb", "4g", 0, 0.1689, 0], ["Tb", "4h", 0, 0.3338, 0.5], ["Np", "2c", 0, 0, 0.5], ["S", "4i", 0.2624, 0, 0.3108], ["S", "8j", 0.2272, 0.1644, 0.6892]], "relaxed_in": "r²SCAN+rVV10", "starting_structure": "a calculated one from the Alexandria database"}, "values": {"refractive_index_at_long_wavelengths": 2.09, "electronic_permittivity": 4.35, "refractive_index_at_589_nm": 2.17, "refractive_index_at_589_nm_by_polarisation": {"perpendicular to the ab plane": 2.04, "at 4° from a": 2.22, "at 4° from b": 2.23}, "birefringence_at_long_wavelengths": 0.151, "birefringence_at_589_nm": 0.185, "abbe_number": 17, "onset_of_direct_absorption_at_1_per_μm_eV": 3.17, "onset_above_band_gap_eV": 0.2, "onset_of_direct_absorption_at_10_per_μm_eV": 3.94, "direct_absorption_at_589_nm_per_μm": 0, "efficiency_of_an_ideal_solar_cell_0.5_μm_thick_by_direct_absorption_percent": 1.9}, "ground_state": {"method": "r²SCAN+rVV10", "program": "our DFT code", "energy_above_hull_meV_per_atom": 5, "magnetic_order_without_4f_moments": "antiferromagnetic", "kind_of_order_is_decided_in_this_method": false}, "notes_on_the_results": {"notes": ["Every transition is moved up by 1.48 eV, which makes the least direct gap 2.97 eV, as in HSE06. That is also its band gap.", "The transition across r²SCAN+rVV10's least direct gap is forbidden or nearly so: its Kane energy 2|p|²/m is under 0.01 eV. The first transition at that point whose mean Kane energy is 1 eV or more lies 2.02 eV higher.", "Some polarisation reaches 1 per μm at 3.12 eV, and at 3.76 eV all of them do, a spread of 0.64 eV. The first polarisation lies at 35° from a and the last at 43° from b, 84° apart. In between, the strongest absorption falls back to 0.13 per μm, at 3.58 eV.", "Up to 10 eV, the mean ε₂, smoothed by 0.1 eV, has peaks of 2.6 at 4.3 eV, 5.0 at 5.9 eV and 7.1 at 8.6 eV.", "Sunlight (AM1.5G) offers 2.0 mA/cm² above the band gap of 2.97 eV, of which a film 500 nm thick on a mirror, with no reflection at its front, absorbs 0.8. With only the radiative loss of a perfect absorber with that gap, a film's efficiency would be 1.9%.", "In a magnet one shift for all transitions is crude, and those within an ion's own shell, which colour many such crystals, are missing. With Np, spin–orbit coupling could lower the edge by anything from almost nothing to about 1.2 eV, and no value from this spectrum is corrected for that. If p, d or f levels of Np form a band edge, spin–orbit coupling mixes them, which can brighten a weak or forbidden transition, though not one that parity forbids, and can shrink the spread between polarisations. The 4f electrons of Tb are held in the core, so every transition from or to them is missing, and the real crystal can absorb light below these onsets. r²SCAN+rVV10 misplaces the f levels of Np, so the transitions from or to them are unreliable.", "The remaining notes are on the crystal's structure and ground state.", "The ground state's band edges weren't searched for again with spin–orbit coupling, so its gap with that may be too wide.", "Its orders lie further apart than couplings of spins could put them, mostly by their fillings of the 5f orbitals, so the order is in doubt."]}, "run_times": {"this_property": ["Our DFT code, HSE06 single point with band energies, 2 runs (22 atoms, 12 k-points, bands at 6 k-points, spin-polarised): 8.4 to 12 min each on 32 vCPUs (Intel Xeon).", "Our DFT code, PBEsol+U single point, 2 runs (22 atoms, 6 k-points, spin-polarised): 51 s to 5.8 min each on 4 vCPUs (Intel Xeon).", "Our DFT code, PBEsol+U search for the lowest filling of the orbitals (22 atoms, 6 k-points, spin-polarised, light settings): 2.5 min on 4 vCPUs (Intel Xeon).", "Our DFT code, r²SCAN+rVV10 single point with independent-particle optics, 2 runs (22 atoms, 64 k-points, spin-polarised): 6.7 min (1 k-point for the optics, 79 empty bands) and 57 min (158 empty bands, k·p interpolation between the k-points) on 16 vCPUs (Intel Xeon).", "Together these used 28 vCPU-hours."]}}